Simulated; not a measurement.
{"material": "amorphous SiO₂/largely crystalline HfO₂ with an oxide layer of 75% Li and 25% Ca", "family": "dipole layers between amorphous silica and largely crystalline hafnia", "design": {"dopant": "Li", "codopant": "Ca", "share": 25}, "added_cations_1e14_per_cm2": {"Ca": 1.81, "Li": 5.44}, "method": "Learned potentials made this structure. NEP89 quenched the two films, and PET-MAD relaxed them, and then, with every mass set to 25 u, melted the middle of the stack at 5000 K, held it at 3200 K for 4.5 ps, cooled it to 1400 K in 9 ps and then to 100 K, and relaxed it. r²SCAN at 500 eV (PAW, Γ point, dipole correction) then relaxed it for up to 12 steps, towards 0.12 eV/Å. Atoms tagged 0 stayed where the potentials put them, and those tagged 2 moved as one body. The undoped stacks' and crystalline oxides' values were calculated beforehand in the DFT code, with the same PAW files. A threshold shift is the vacuum step of a blank, which is the same stack with a layer of HfO₂, less this stack's.", "check_against_measurements": "This method missed its check: for six elements, differences between mean shifts were 0.32 V off, where 0.25 was allowed and predicting no change gives 0.44. That supports a large change's direction, and not its size. The other quantities are unchecked. No measured shift was compared for Ca. No measured shift was compared for Li.", "limits": "There is no silicon channel, gate metal or fixed charge, and the layer was put at the interface by hand. The potentials have no explicit long-range electrostatics. PET-MAD's energies favour large dipoles more than r²SCAN's do, so it probably exaggerates differences between layers. The slab's free faces can set its gap. The melt's height is fixed by an assumed volume for each oxide, which the added thickness mostly repeats.", "note": "This is one small glass. Its step scatters from glass to glass by 0.6 to 1.2 V, depending on the layer, so only the mean of many is a prediction. A state's shares are as the DFT code divides it among the atoms, and another division would give other shares.", "zero_of_the_shifts": "The blank only adds HfO₂ to HfO₂, which should shift nothing, yet its vacuum step lies 0.26 ± 0.05 V from that of the stack with no layer, for an unknown cause. So the zero of these shifts is unsure by about that much, and those from the blank were mostly more negative than the measured ones.", "threshold_shift_of_all_cells_V": {"mean": -0.872, "standard_error": 0.086, "cells": 127, "mean_from_the_stack_with_no_layer": -0.613}, "r2SCAN": {"vacuum_step_hafnia_less_silica_eV": -1.995, "slab_gap_eV": 2.882, "highest_filled_state_shares": {"O": 0.92, "Si": 0.05, "Hf": 0.0, "Li": 0.02, "Ca": 0.0}, "lowest_empty_state_shares": {"O": 0.4, "Si": 0.0, "Hf": 0.59, "Li": 0.0, "Ca": 0.0}, "threshold_shift_V": 0.626, "largest_force_left_eV_per_angstrom": 0.732, "dopants": {"Ca": {"effective_coordination_number": 5.45, "oxygen_bond_angstrom": 2.312, "share_of_its_oxygens_on_Si": 0.25, "share_of_its_oxygens_on_Hf": 0.75}, "Li": {"effective_coordination_number": 3.02, "oxygen_bond_angstrom": 1.936, "share_of_its_oxygens_on_Si": 0.61, "share_of_its_oxygens_on_Hf": 0.56}}, "Si_O_Si_bridges": 41, "oxygens_on_one_Si": 14, "O_O_bonds": 0}, "structure_from_the_learned_potentials": {"cell_angstrom": [10.5, 10.5, 28.0], "elements": "O O Si O O O O Si Si O O Si O O O Si O O Si Si Si O O Si O O O Si O O Si Si O O O O O Si Si O O O Si Si O O Si O O Si O O O O O O O O O Si O Si Si O O O O Si Si O O Si Hf O O O Hf Hf O O O Hf O Hf O Hf Hf O O Hf Hf O O O O Hf O O O O Hf Hf O Hf Hf O O O O O O O O O Hf Hf Hf Hf O O O O O Hf O O Hf O O O O Hf O O O Hf Hf O O O Hf O O O Li O Li O O O O Li Ca Ca Li Li Li", "tags": "1000101110101100011011011111001100111011010100010001010111100101000010001122121211112122222221222112121221121122111212221221111111121222112212211111111111111", "positions_angstrom": [[7.147, 5.225, 15.197], [0.514, 7.755, 8.151], [7.578, 5.099, 6.19], [5.448, 2.96, 7.544], [0.156, 9.485, 10.244], [6.96, 9.418, 5.972], [9.163, 8.256, 11.904], [6.256, 3.944, 15.585], [3.38, 0.088, 9.626], [1.35, 4.02, 5.605], [6.148, 2.772, 14.456], [0.034, 3.964, 6.59], [0.546, 1.768, 10.776], [5.15, 0.464, 13.315], [3.249, 5.728, 5.836], [6.077, 6.374, 8.443], [7.47, 6.648, 5.616], [10.027, 6.637, 10.032], [10.102, 0.585, 10.302], [3.808, 7.034, 6.6], [5.645, 2.92, 11.029], [6.913, 3.69, 11.473], [5.039, 7.69, 5.771], [0.751, 9.891, 15.251], [1.329, 7.534, 11.635], [8.962, 0.439, 11.485], [5.952, 1.351, 10.641], [5.324, 6.962, 11.533], [6.71, 7.757, 7.876], [0.316, 5.029, 7.781], [6.152, 10.478, 9.793], [4.897, 2.001, 13.713], [4.504, 6.445, 7.974], [2.979, 3.756, 7.677], [1.416, 1.963, 19.05], [2.896, 0.102, 11.138], [0.779, 0.118, 13.894], [4.164, 3.02, 8.501], [10.409, 8.013, 10.896], [10.197, 8.573, 15.388], [4.05, 3.232, 5.353], [1.984, 6.004, 9.52], [5.555, 2.891, 5.938], [8.181, 9.564, 11.776], [9.461, 0.794, 8.784], [3.743, 1.508, 8.909], [9.966, 0.881, 7.254], [4.756, 9.698, 9.602], [0.534, 10.145, 6.942], [2.902, 4.169, 6.085], [2.411, 9.718, 8.681], [6.02, 6.567, 10.086], [6.595, 4.036, 5.425], [6.0, 6.27, 12.782], [0.008, 2.388, 6.978], [7.175, 9.438, 10.508], [5.112, 8.575, 12.065], [3.716, 6.634, 11.411], [2.32, 5.444, 14.99], [0.559, 6.25, 8.792], [9.084, 4.483, 6.024], [5.734, 9.457, 13.305], [1.488, 8.949, 7.595], [4.687, 3.673, 9.897], [8.576, 0.774, 6.444], [6.12, 1.372, 5.762], [6.996, 5.216, 7.725], [7.029, 0.372, 6.698], [2.194, 6.154, 11.127], [2.605, 8.134, 6.709], [6.599, 0.377, 8.323], [6.583, 7.89, 6.252], [3.491, 5.526, 17.136], [2.331, 8.969, 19.052], [6.532, 5.476, 22.639], [1.613, 0.228, 20.833], [6.189, 3.671, 18.814], [2.724, 8.975, 21.115], [4.689, 4.094, 16.084], [9.39, 3.727, 20.635], [4.37, 7.228, 16.688], [8.584, 5.234, 17.019], [2.202, 8.973, 15.388], [0.83, 3.839, 18.599], [4.09, 1.978, 22.603], [1.152, 7.07, 15.251], [0.138, 0.225, 22.22], [4.143, 0.229, 20.639], [9.339, 1.978, 22.594], [2.727, 1.978, 21.124], [7.974, 5.476, 21.111], [9.337, 5.481, 22.59], [6.534, 8.971, 22.64], [2.848, 0.351, 17.315], [1.281, 1.976, 22.647], [5.389, 0.223, 22.224], [4.141, 3.725, 20.64], [7.461, 1.984, 19.061], [7.801, 0.048, 16.583], [6.86, 3.724, 20.832], [0.832, 7.191, 18.875], [5.387, 7.223, 22.218], [10.17, 5.698, 15.447], [5.388, 3.724, 22.225], [7.976, 1.975, 21.117], [7.612, 5.248, 18.892], [2.234, 5.413, 18.988], [1.61, 3.726, 20.834], [4.931, 5.225, 18.451], [3.52, 2.091, 14.594], [9.388, 7.225, 20.628], [6.86, 0.225, 20.83], [4.527, 2.831, 12.349], [5.172, 9.36, 18.058], [6.571, 0.413, 18.026], [0.135, 3.726, 22.223], [4.185, 9.238, 16.282], [2.724, 5.478, 21.117], [1.28, 5.479, 22.641], [9.392, 0.23, 20.632], [7.685, 9.232, 18.836], [4.138, 7.224, 20.633], [6.533, 1.972, 22.644], [3.804, 2.018, 16.641], [7.108, 3.57, 16.951], [5.161, 0.601, 16.22], [0.838, 3.997, 15.36], [4.954, 2.108, 18.294], [1.706, 6.931, 17.085], [0.634, 3.116, 13.744], [2.223, 3.61, 17.012], [0.135, 7.226, 22.215], [0.294, 0.162, 16.632], [1.607, 7.226, 20.823], [4.09, 8.974, 22.59], [7.974, 8.975, 21.109], [8.843, 8.997, 17.099], [5.336, 8.726, 14.695], [6.858, 7.225, 20.822], [1.282, 8.973, 22.64], [1.166, 0.053, 18.449], [9.339, 8.977, 22.585], [4.089, 5.479, 22.595], [10.356, 8.872, 18.454], [7.151, 4.875, 12.737], [10.176, 5.649, 18.432], [3.292, 4.458, 12.966], [1.808, 4.86, 11.935], [8.044, 7.189, 16.932], [10.076, 3.581, 17.003], [7.341, 9.543, 13.162], [3.141, 8.847, 11.668], [6.085, 7.293, 18.522], [1.865, 1.443, 12.579], [3.886, 10.255, 18.894], [0.342, 3.558, 11.813], [6.277, 6.854, 14.532]]}, "structure_after_r2SCAN": {"cell_angstrom": [10.5, 10.5, 28.0], "elements": "O O Si O O O O Si Si O O Si O O O Si O O Si Si Si O O Si O O O Si O O Si Si O O O O O Si Si O O O Si Si O O Si O O Si O O O O O O O O O Si O Si Si O O O O Si Si O O Si Hf O O O Hf Hf O O O Hf O Hf O Hf Hf O O Hf Hf O O O O Hf O O O O Hf Hf O Hf Hf O O O O O O O O O Hf Hf Hf Hf O O O O O Hf O O Hf O O O O Hf O O O Hf Hf O O O Hf O O O Li O Li O O O O Li Ca Ca Li Li Li", "tags": "1000101110101100011011011111001100111011010100010001010111100101000010001122121211112122222221222112121221121122111212221221111111121222112212211111111111111", "positions_angstrom": [[7.258, 4.368, 14.859], [0.514, 7.755, 8.151], [7.578, 5.099, 6.19], [5.448, 2.96, 7.544], [0.106, 9.485, 10.163], [6.96, 9.418, 5.972], [9.15, 8.256, 11.89], [6.469, 3.062, 15.333], [3.434, 0.068, 9.566], [1.35, 4.02, 5.605], [6.209, 1.872, 14.25], [0.034, 3.964, 6.59], [0.68, 1.66, 10.65], [4.912, -0.15, 13.122], [3.249, 5.728, 5.836], [6.077, 6.374, 8.443], [7.47, 6.648, 5.616], [9.947, 6.676, 9.966], [10.104, 0.572, 10.255], [3.808, 7.034, 6.6], [5.632, 2.772, 11.045], [6.936, 3.49, 11.452], [5.039, 7.69, 5.771], [0.918, 8.88, 15.035], [1.288, 7.685, 11.523], [9.052, 0.462, 11.53], [5.91, 1.21, 10.653], [5.318, 6.577, 11.494], [6.71, 7.757, 7.876], [0.316, 5.029, 7.781], [6.187, 10.397, 9.769], [4.807, 1.412, 13.525], [4.504, 6.445, 7.974], [2.979, 3.756, 7.677], [1.536, 0.966, 18.828], [3.037, -0.022, 11.086], [0.738, -0.656, 13.845], [4.164, 3.02, 8.501], [10.337, 8.032, 10.825], [10.453, 7.505, 15.115], [4.05, 3.232, 5.353], [1.787, 5.789, 9.77], [5.555, 2.891, 5.938], [8.226, 9.598, 11.786], [9.461, 0.794, 8.784], [3.743, 1.508, 8.909], [9.966, 0.881, 7.254], [4.788, 9.602, 9.555], [0.534, 10.145, 6.942], [2.902, 4.169, 6.085], [2.411, 9.718, 8.681], [6.068, 6.322, 10.067], [6.595, 4.036, 5.425], [5.614, 5.622, 12.735], [0.008, 2.388, 6.978], [7.284, 9.452, 10.472], [5.517, 8.16, 11.943], [3.677, 6.695, 11.219], [2.701, 4.425, 14.926], [0.559, 6.25, 8.792], [9.084, 4.483, 6.024], [5.877, 9.051, 13.259], [1.488, 8.949, 7.595], [4.66, 3.59, 9.95], [8.576, 0.774, 6.444], [6.12, 1.372, 5.762], [6.996, 5.216, 7.725], [7.029, 0.372, 6.698], [2.123, 6.311, 11.286], [2.605, 8.134, 6.709], [6.599, 0.377, 8.323], [6.583, 7.89, 6.252], [3.738, 4.635, 16.893], [2.618, 7.993, 18.773], [6.796, 4.49, 22.369], [1.878, -0.758, 20.563], [6.465, 2.742, 18.522], [2.988, 7.989, 20.844], [4.948, 3.154, 15.966], [9.654, 2.74, 20.364], [4.7, 6.293, 16.317], [8.9, 4.289, 16.76], [2.403, 8.061, 15.04], [1.05, 2.865, 18.372], [4.354, 0.992, 22.333], [1.434, 6.049, 14.714], [0.402, -0.761, 21.95], [4.408, -0.757, 20.369], [9.603, 0.992, 22.324], [2.991, 0.992, 20.853], [8.238, 4.489, 20.841], [9.601, 4.495, 22.32], [6.798, 7.985, 22.369], [3.027, -0.58, 17.096], [1.545, 0.99, 22.377], [5.653, -0.764, 21.954], [4.405, 2.739, 20.369], [7.74, 1.01, 18.782], [8.014, -0.976, 16.32], [7.124, 2.737, 20.562], [1.198, 6.218, 18.509], [5.652, 6.237, 21.947], [10.518, 4.711, 15.221], [5.652, 2.738, 21.954], [8.24, 0.989, 20.846], [7.929, 4.267, 18.643], [2.512, 4.472, 18.741], [1.875, 2.74, 20.563], [5.23, 4.32, 18.222], [3.487, 1.437, 14.504], [9.652, 6.239, 20.358], [7.124, -0.762, 20.559], [4.516, 2.521, 12.349], [5.399, 8.41, 17.816], [6.819, -0.557, 17.769], [0.4, 2.74, 21.952], [4.336, 8.326, 16.085], [2.988, 4.492, 20.847], [1.544, 4.492, 22.371], [9.656, -0.756, 20.362], [7.932, 8.264, 18.586], [4.402, 6.237, 20.363], [6.797, 0.986, 22.373], [4.024, 1.105, 16.492], [7.397, 2.673, 16.646], [5.331, -0.302, 16.001], [1.2, 3.027, 15.17], [5.222, 1.157, 18.102], [2.01, 6.032, 16.72], [1.008, 2.638, 13.366], [2.496, 2.648, 16.908], [0.4, 6.239, 21.944], [0.438, -0.944, 16.467], [1.871, 6.24, 20.552], [4.355, 7.988, 22.319], [8.238, 7.988, 20.839], [9.131, 8.032, 16.868], [5.551, 8.085, 14.506], [7.122, 6.239, 20.552], [1.546, 7.986, 22.369], [1.366, -0.951, 18.257], [9.604, 7.99, 22.314], [4.353, 4.492, 22.324], [10.593, 7.862, 18.29], [7.185, 4.549, 12.812], [10.467, 4.697, 18.138], [3.402, 4.064, 13.027], [1.798, 5.358, 12.559], [8.34, 6.218, 16.691], [10.354, 2.593, 16.753], [7.396, 9.578, 13.173], [3.783, 8.768, 11.247], [6.393, 6.343, 18.232], [1.65, 0.718, 12.506], [4.126, 9.318, 18.645], [0.667, 3.236, 11.604], [5.945, 6.119, 14.522]]}, "run_times": ["melt and quench of 2 cells with the learned potential PET-MAD, 64 runs (157 atoms): 1,968 to 5,883 s each on 4 vCPUs (AMD EPYC, Intel Xeon).", "r²SCAN relaxation, 127 runs (157 atoms): 94 to 970 s each on 16 vCPUs (AMD EPYC, Intel Xeon).", "HSE06 single point, 4 runs (157 atoms): 369 to 795 s each on 16 vCPUs (AMD EPYC, Intel Xeon)."]}